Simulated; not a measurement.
{"formula": "Ni3P2Se8", "space_group": "P-3m1", "property": "effective masses", "method": {"name": "r²SCAN+rVV10 without spin–orbit coupling or phonons, as the bare bands' conductivity masses, averaged over each edge's carriers at 300 K", "program": "The DFT code and BoltzTraP2 26.3.1", "known_error": "We have no test on the edges of a gap that may lie between d levels, whose masses depend strongly on the functional."}, "notes": ["A carrier's mass is the harmonic mean over directions.", "The distance to the next band is the least at one k-point, among the states within 0.1 eV of the edge.", "Spin–orbit coupling splits a degenerate valence top, and can make the holes' density-of-states mass lighter.", "Coordinates of k are in the reciprocal axes of the conventional cell."], "caution": "Some of these results are doubtful; see the notes after them.", "values": {"electron_mass_mₑ": 0.36, "electron_masses_by_direction_mₑ": {"in the ab plane": 0.32, "along c": 0.47}, "electron_density_of_states_mass_mₑ": 0.55, "effective_density_of_conduction_states_at_300_K_per_cm3": 1e+19, "conduction_bottom_at": "near k = (0, 0, 0.25)", "distance_to_the_next_conduction_band_eV": 0.88, "hole_mass_mₑ": 1.8, "hole_masses_by_direction_mₑ": {"in the ab plane": 2.5, "along c": 1.1}, "hole_density_of_states_mass_mₑ": 3.9, "effective_density_of_valence_states_at_300_K_per_cm3": 1.9e+20, "valence_top_at": "A", "distance_to_the_next_valence_band_eV": 0.0}, "structure": {"cell": {"a": 7.163, "c": 6.929}, "sites": [["Ni", "3e", 0.5, 0, 0], ["P", "2d", "1/3", "2/3", 0.3543], ["Se", "2d", "1/3", "2/3", 0.6555], ["Se", "6i", 0.179, 0.821, 0.1753]], "relaxed_in": "r²SCAN+rVV10", "starting_structure": "a calculated one from the Open Quantum Materials Database"}, "ground_state": {"method": "r²SCAN+rVV10", "program": "dft", "energy_above_hull_meV_per_atom": 121, "magnetic_order": "none"}, "notes_on_the_results": {"notes": ["Two bands meet at the valence top, to within 5 meV.", "The gap of these bands, 0.55 eV, is well under HSE06's with spin–orbit coupling, 1.34, but HSE06 can overstate the gaps of such compounds, so either may be the nearer.", "The remaining notes are on the crystal's structure and ground state.", "At its size, the gap in r²SCAN+rVV10 is typically 20 to 40% too narrow, by our tests, and can be under half the real one."]}, "run_times": {"this_property": ["r²SCAN+rVV10 single point with band energies, 6 runs (13 atoms, 5×5×5 k-mesh): from 7 s (bands at 27 k-points) to 27 s (bands at 320 k-points) on 16 vCPUs (AMD EPYC), summing to 1.9 min.", "r²SCAN+rVV10 single point with band energies (13 atoms, 5×5×5 k-mesh, bands at 1 k-point): 16 s on 4 vCPUs (AMD EPYC).", "BoltzTraP2, band interpolation and Boltzmann transport (13 atoms, 5 bands, 572 irreducible k-points): 14 s on 4 vCPUs (AMD EPYC).", "Together these used 33 vCPU-minutes."]}}